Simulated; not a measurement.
{"formula": "Y3GaSe6", "space_group": "Cmc2_1", "property": "refractive index and optical absorption", "method": {"name": "r²SCAN+rVV10 by independent particles, moved to HSE06's gap, without excitons, local fields, phonons or spin–orbit coupling", "program": "dft", "known_error": "In our tests on 54 crystals with direct gaps over 1.2 eV, it missed the refractive index measured below the gap by 3% on average, while Abbe numbers were about a quarter too high, and absorption near the edge was often only half the measured."}, "notes": ["The onsets share the error of HSE06's gap. In our tests on 150 semiconductors to which it gave 1 to 4 eV, HSE06 missed the measured gap by 0.3 eV on average, and was up to about 1 eV too narrow in ionic ones.", "Coordinates of k are in the reciprocal axes of the conventional cell.", "The remaining notes are on the crystal's structure and ground state.", "The gap in r²SCAN+rVV10 is typically 20 to 30% too narrow, by our tests."], "caution": "Some of these results are doubtful; see the notes after them.", "structure": {"cell": {"a": 11.151, "b": 13.799, "c": 6.703}, "sites": [["Y", "4a", 0, 0.0963, 0], ["Y", "8b", 0.1834, 0.4019, 0.1003], ["Ga", "4a", 0, 0.2974, 0.6357], ["Se", "4a", 0, 0.2811, 0.281], ["Se", "4a", 0, 0.4597, 0.7826], ["Se", "8b", 0.1632, 0.0351, 0.2984], ["Se", "8b", 0.1677, 0.2321, 0.8171]], "relaxed_in": "r²SCAN+rVV10", "starting_structure": "a calculated one from the Alexandria database"}, "values": {"refractive_index_at_long_wavelengths": 2.62, "electronic_permittivity": 6.84, "refractive_index_at_589_nm": 2.83, "refractive_index_at_589_nm_by_polarisation": {"along a": 2.85, "along b": 2.78, "along c": 2.85}, "birefringence_at_long_wavelengths": 0.057, "birefringence_at_589_nm": 0.07, "abbe_number": null, "onset_of_direct_absorption_at_1_per_μm_eV": 2.65, "onset_above_band_gap_eV": 0.27, "onset_of_direct_absorption_at_10_per_μm_eV": 3.33, "direct_absorption_at_589_nm_per_μm": 0, "efficiency_of_an_ideal_solar_cell_0.5_μm_thick_by_direct_absorption_percent": 9.3}, "ground_state": {"method": "r²SCAN+rVV10", "program": "dft", "energy_above_hull_meV_per_atom": 10, "magnetic_order": "none"}, "notes_on_the_results": {"notes": ["Every transition is moved up by 0.49 eV, which makes the least direct gap 2.42 eV, as in HSE06. The band gap in HSE06 is 2.39 eV, and without phonons nothing is absorbed between the two.", "The transition across r²SCAN+rVV10's least direct gap, at the zone-boundary point k = (0, 1, 0), is forbidden or nearly so: its Kane energy 2|p|²/m is under 0.01 eV. The first transition at that point whose mean Kane energy is 1 eV or more lies 0.73 eV higher.", "Some polarisation reaches 1 per μm at 2.58 eV, and at 2.79 eV all of them do, a spread of 0.22 eV. By axis, it is first reached at 2.58 eV along a, 2.69 eV along b and 2.79 eV along c.", "Up to 9 eV, the mean ε₂, smoothed by 0.1 eV, has a peak of 11 at 5.6 eV.", "The mean index rises by 0.2327 from 656 to 486 nm, for an Abbe number of 7.9, which doesn't count, since the crystal absorbs at or near those wavelengths.", "Sunlight (AM1.5G) offers 7.7 mA/cm² above the band gap of 2.39 eV, of which a film 500 nm thick on a mirror, with no reflection at its front, absorbs 4.8. With only the radiative loss of a perfect absorber with that gap, a film's efficiency would be 9.3%.", "Spin–orbit coupling, which is left out, narrows the band gap by 0.06 eV, and may move the onsets by as much."]}, "run_times": {"this_property": ["HSE06 single point with band energies (20 atoms, 16 k-points, bands at 3 k-points): 46 s on 16 vCPUs (AMD EPYC).", "r²SCAN+rVV10 single point with independent-particle optics (20 atoms, 48 k-points, 12-point k-mesh for the optics, 266 bands, k·p interpolation between the k-points): 2.8 min on 4 vCPUs (AMD EPYC).", "r²SCAN+rVV10 single point with independent-particle optics (20 atoms, 48 k-points, 1 k-point for the optics, 66 empty bands): 86 s on 4 vCPUs (AMD EPYC).", "Together these used 29 vCPU-minutes."]}}